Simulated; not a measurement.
{"formula": "TlGaSe2", "space_group": "C2/c", "property": "effective masses", "method": {"name": "r²SCAN+rVV10 without spin–orbit coupling or phonons, as the bare bands' conductivity masses, averaged over each edge's carriers at 300 K", "program": "The DFT code and BoltzTraP2 26.3.1", "known_error": "Without spin–orbit coupling, masses in compounds of Tl, Pb, Bi, Po or At can be far off, and in our tests on two lead chalcogenides were about four times the measured ones or more."}, "notes": ["A carrier's mass is the harmonic mean over directions.", "The distance to the next band is the least at one k-point, among the states within 0.1 eV of the edge.", "Spin–orbit coupling on its heavy atoms can change the masses markedly.", "Coordinates of k are in the reciprocal axes of the conventional cell.", "The remaining notes are on the crystal's structure and ground state.", "The gap in r²SCAN+rVV10 is typically 20 to 30% too narrow, by our tests.", "With spin–orbit coupling a gap in r²SCAN+rVV10 is usually too narrow, so it needn't be nearer the real one than the gap without."], "caution": "The crystal's structure or ground state is in some doubt; see the notes after the results.", "values": {"electron_mass_mₑ": 0.37, "electron_masses_by_direction_mₑ": {"at 17° from c": 0.29, "at 17° from the normal to the bc plane": 0.41, "along b": 0.42}, "electron_density_of_states_mass_mₑ": 0.81, "effective_density_of_conduction_states_at_300_K_per_cm3": 1.8e+19, "conduction_bottom_at": "near k = (0, 0.24, 0)", "distance_to_the_next_conduction_band_eV": 0.12, "hole_mass_mₑ": 0.29, "hole_masses_by_direction_mₑ": {"at 3° from the normal to the ab plane": 0.15, "at 3° from a": 0.58, "along b": 0.59}, "hole_density_of_states_mass_mₑ": 0.35, "effective_density_of_valence_states_at_300_K_per_cm3": 5.2e+18, "valence_top_at": "Γ", "distance_to_the_next_valence_band_eV": 0.49}, "structure": {"cell": {"a": 10.753, "b": 10.746, "c": 15.628, "beta": 100.84}, "sites": [["Tl", "8f", 0.0471, 0.2002, 0.391], ["Tl", "8f", 0.2165, 0.4426, 0.119], ["Ga", "8f", 0.0999, 0.1839, 0.6622], ["Ga", "8f", 0.1475, 0.4311, 0.8405], ["Se", "4e", 0, 0.4337, 0.25], ["Se", "4e", 0, 0.9546, 0.25], ["Se", "8f", 0.0499, 0.306, 0.9361], ["Se", "8f", 0.2045, 0.0632, 0.5667], ["Se", "8f", 0.2391, 0.1936, 0.2469]], "relaxed_in": "r²SCAN+rVV10", "starting_structure": "a measured one from the Crystallography Open Database"}, "ground_state": {"method": "r²SCAN+rVV10", "program": "dft", "energy_above_hull_meV_per_atom": 0, "magnetic_order": "none"}, "notes_on_the_results": {"notes": ["The remaining notes are on the crystal's structure and ground state.", "The ground state's band edges weren't searched for again with spin–orbit coupling, so its gap with that may be too wide."]}, "run_times": {"this_property": ["r²SCAN+rVV10 single point with band energies, 7 runs (32 atoms, 16 k-points): from 7 s (bands at 1 k-point) to 4.2 min (bands at 247 k-points) on 16 vCPUs, summing to 16 min.", "BoltzTraP2, band interpolation and Boltzmann transport (32 atoms, 6 bands, 645 irreducible k-points): 10 s on 4 vCPUs (Intel Xeon).", "Together these used 4.4 vCPU-hours."]}}